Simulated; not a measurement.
{"material": "W(110) on N-ended Ti₃AlN(111) (antiperovskite structure)", "family": "metal films on conducting carbides and nitrides", "design": {"metal": "W(110)", "substrate": "Ti3AlN(111):N"}, "interface": "W(110) on N-ended Ti₃AlN(111) (antiperovskite structure)", "metal_structure": "bcc", "model": "A clean film on a clean face, at 0 K. It is strained to a common cell with at least six of its atoms to a layer, and never to a smaller one or a multiple of that, even where the two lattices match, so it usually meets the face at many different sites. The work of adhesion is the work to part them, or twice the metal's surface energy if that is less. The contact angle follows from it by the Young–Dupré equation.", "method": "r²SCAN+rVV10 with PAW at 450 eV, in the DFT code. The learned potential PET-MAD searched for the face's reconstruction and the film's placing, and DFT relaxed the lowest that it found, with the ceramic's lower half held and the film's outer layers rigid. There is no dipole correction. Each material's crystal and surface energy, and an insulator's band edges, were calculated once beforehand, and aren't among this design's timed runs.", "check_against_measurements": {"summary": "The work of adhesion was compared with published wetting, mostly read at second hand (Samsonov 1980, Xiao 1996, Nicholas 1998, Frage 2002, and others). Nearly all is of liquid drops, whose works were divided by 0.78, the median ratio of the liquids' measured tensions to the calculated surface energies. Only six pairs on these crystals were scored, too few for a verdict. Changes between Ag, Cu, Co and Ni on TiN were 0.89 J/m² off, against 1.68 for predicting none. The one change of substrate was 2.7 J/m² off, against a single doubtful angle for Co on ZrN, so the least change is supported only for a change of metal. On TiN and TiC, Ag, Cu, Co and Sn came out 0.5 to 1.2 J/m² too high. Pairs that reacted in the laboratory or were disputed were left out, though some are allowed here, such as Co on TiC. The angle was not scored, and the height is unchecked. Those six are all on the rock salt structure. Two that were found later, Cu on Mo₂C and Ag on Ti₂SnC, were missed by 0.1 and 0.2 J/m². The second was calculated to wet fully, so its value is just twice silver's surface energy. The other structures are unchecked, as are films of Sb, Bi and compounds.", "properties": {"work of adhesion": {"bar": "missed, with an error in a change of 1.30 J/m² where at most 0.45 was allowed, on 4 independent changes where 8 were needed", "least_change_taken_as_resolved": "1.5 J/m²"}}}, "warnings": ["This face's ending names its highest atoms, or an ionic crystal's highest cation, which needn't make up its whole outer plane."], "caution": "Some of these results are doubtful; see the notes after them.", "work_of_adhesion_J_per_m2": 4.86, "work_to_part_J_per_m2": 4.86, "work_to_part_before_sides_relax_J_per_m2": 5.62, "work_to_part_by_PET_MAD_J_per_m2": 4.37, "given_back_as_sides_relax_J_per_m2": {"film": 0.16, "ceramic": 0.61}, "contact_angle_degrees": 76, "metal_surface_energy_J_per_m2": 3.91, "ceramic_surface_energy_mean_of_both_faces_J_per_m2": 2.46, "first_layer_above_highest_ceramic_atom_angstrom": 1.25, "first_layer_to_nearest_ceramic_atom": {"W–Ti": {"least_angstrom": 2.68, "mean_angstrom": 2.81, "film_atoms": 12, "film_atoms_near_the_least": 12, "near_means_within_angstrom": 0.35}, "W–Al": {"least_angstrom": 2.72, "mean_angstrom": 3.09, "film_atoms": 12, "film_atoms_near_the_least": 7, "near_means_within_angstrom": 0.35}, "W–N": {"least_angstrom": 1.99, "mean_angstrom": 2.64, "film_atoms": 12, "film_atoms_near_the_least": 7, "near_means_within_angstrom": 0.35}}, "in_the_top_angstrom_of_a_cell_of_the_bare_face": "1 N, 3 Ti and 1 Al", "area_angstrom2": 87.5, "film_principal_strains": [0.0602, -0.0262], "angle_as_laid_between_film_shortest_in_plane_bond_and_face_shortest_repeat_degrees": 0.0, "k_mesh": [5, 2, 1], "crystals": ["Ti₃AlN is indexed in Pm-3m, with a = 4.105 Å, as DFT relaxed it. It started from the Materials Project's entry mp-10675, which PET-MAD relaxed first."], "structure_relaxed_by_PET_MAD": {"cell_angstrom": [[5.805, 0.0, 0.0], [-2.902, 15.082, 0.0], [0.0, 0.0, 27.367]], "elements": ["Ti", "Ti", "Ti", "Ti", "Ti", "Ti", "Ti", "Ti", "Ti", "Al", "Al", "Al", "N", "N", "N", "Ti", "Ti", "Ti", "Ti", "Ti", "Ti", "Ti", "Ti", "Ti", "Al", "Al", "Al", "N", "N", "N", "Ti", "Ti", "Ti", "Ti", "Ti", "Ti", "Ti", "Ti", "Ti", "Al", "Al", "Al", "N", "N", "N", "Ti", "Ti", "Ti", "Ti", "Ti", "Ti", "Ti", "Ti", "Ti", "Al", "Al", "Al", "N", "N", "N", "W", "W", "W", "W", "W", "W", "W", "W", "W", "W", "W", "W", "W", "W", "W", "W", "W", "W", "W", "W", "W", "W", "W", "W", "W", "W", "W", "W", "W", "W", "W", "W", "W", "W", "W", "W", "W", "W", "W", "W", "W", "W", "W", "W", "W", "W", "W", "W"], "positions_angstrom": [[-0.003, 11.725, 5.724], [-0.003, 1.67, 5.724], [2.899, 6.698, 5.724], [1.448, 14.24, 5.719], [1.448, 4.186, 5.719], [-1.454, 9.213, 5.719], [-1.456, 14.24, 5.721], [4.349, 4.186, 5.721], [1.447, 9.213, 5.721], [2.9, 11.726, 5.5], [2.9, 1.672, 5.5], [-0.003, 6.699, 5.5], [-0.002, 13.405, 6.836], [-0.002, 3.35, 6.836], [2.901, 8.377, 6.836], [2.902, 10.059, 8.025], [2.902, 0.004, 8.025], [-0.001, 5.032, 8.025], [-1.456, 12.564, 8.024], [4.348, 2.51, 8.024], [1.446, 7.537, 8.024], [1.455, 12.564, 8.024], [1.455, 2.509, 8.024], [-1.448, 7.536, 8.024], [-0.001, 10.053, 7.974], [2.901, 15.08, 7.974], [2.901, 5.026, 7.974], [2.902, 11.73, 9.207], [2.902, 1.676, 9.207], [0.0, 6.703, 9.207], [2.899, 13.411, 10.42], [2.961, 3.333, 10.316], [-0.022, 8.407, 10.43], [1.488, 10.881, 10.48], [1.443, 0.858, 10.37], [4.341, 5.89, 10.354], [-1.443, 10.932, 10.401], [4.349, 0.852, 10.436], [1.419, 5.802, 10.383], [0.008, 13.427, 10.397], [0.044, 3.334, 10.358], [2.878, 8.38, 10.374], [-0.062, 10.133, 11.661], [2.896, 15.139, 11.608], [3.005, 4.95, 11.507], [-0.057, 11.798, 12.935], [0.259, 1.665, 12.902], [2.663, 6.454, 12.796], [1.59, 14.295, 12.957], [1.635, 4.061, 12.633], [-1.588, 9.357, 12.845], [-1.408, 14.36, 12.684], [4.553, 4.195, 12.728], [1.163, 9.177, 12.991], [2.837, 11.768, 12.921], [3.148, 1.735, 12.865], [-0.171, 6.674, 12.762], [-0.174, 13.629, 13.965], [0.305, 3.512, 13.944], [2.778, 8.243, 13.191], [3.658, 5.429, 15.161], [6.575, 5.355, 15.078], [5.75, 7.922, 15.207], [4.833, 10.46, 15.189], [3.872, 12.993, 15.134], [2.738, 15.437, 15.213], [1.746, 17.957, 15.205], [2.859, 7.948, 15.213], [1.939, 10.472, 15.251], [6.868, 12.872, 15.33], [5.657, 15.409, 15.183], [4.748, 17.882, 15.199], [2.794, 4.123, 17.4], [5.699, 4.132, 17.405], [4.764, 6.644, 17.402], [3.829, 9.163, 17.433], [2.891, 11.665, 17.444], [1.891, 14.192, 17.452], [0.873, 16.678, 17.453], [7.652, 6.63, 17.41], [6.722, 9.152, 17.413], [5.763, 11.671, 17.439], [4.771, 14.184, 17.422], [3.783, 16.699, 17.402], [3.804, 5.383, 19.632], [6.706, 5.383, 19.632], [5.739, 7.897, 19.632], [4.771, 10.41, 19.632], [3.804, 12.924, 19.632], [2.836, 15.438, 19.632], [1.869, 17.951, 19.632], [2.836, 7.897, 19.632], [1.869, 10.41, 19.632], [6.706, 12.924, 19.632], [5.739, 15.438, 19.632], [4.771, 17.951, 19.632], [2.836, 4.126, 21.867], [5.739, 4.126, 21.867], [4.771, 6.64, 21.867], [3.804, 9.153, 21.867], [2.836, 11.667, 21.867], [1.869, 14.181, 21.867], [0.901, 16.694, 21.867], [7.674, 6.64, 21.867], [6.706, 9.153, 21.867], [5.739, 11.667, 21.867], [4.771, 14.181, 21.867], [3.804, 16.694, 21.867]]}, "structure_relaxed_by_DFT": {"cell_angstrom": [[5.805, 0.0, 0.0], [-2.902, 15.082, 0.0], [0.0, 0.0, 27.367]], "elements": ["Ti", "Ti", "Ti", "Ti", "Ti", "Ti", "Ti", "Ti", "Ti", "Al", "Al", "Al", "N", "N", "N", "Ti", "Ti", "Ti", "Ti", "Ti", "Ti", "Ti", "Ti", "Ti", "Al", "Al", "Al", "N", "N", "N", "Ti", "Ti", "Ti", "Ti", "Ti", "Ti", "Ti", "Ti", "Ti", "Al", "Al", "Al", "N", "N", "N", "Ti", "Ti", "Ti", "Ti", "Ti", "Ti", "Ti", "Ti", "Ti", "Al", "Al", "Al", "N", "N", "N", "W", "W", "W", "W", "W", "W", "W", "W", "W", "W", "W", "W", "W", "W", "W", "W", "W", "W", "W", "W", "W", "W", "W", "W", "W", "W", "W", "W", "W", "W", "W", "W", "W", "W", "W", "W", "W", "W", "W", "W", "W", "W", "W", "W", "W", "W", "W", "W"], "positions_angstrom": [[-0.003, 11.725, 5.724], [-0.003, 1.67, 5.724], [2.899, 6.698, 5.724], [1.448, 14.24, 5.719], [1.448, 4.186, 5.719], [-1.454, 9.213, 5.719], [-1.456, 14.24, 5.721], [4.349, 4.186, 5.721], [1.447, 9.213, 5.721], [2.9, 11.726, 5.5], [2.9, 1.672, 5.5], [-0.003, 6.699, 5.5], [-0.002, 13.405, 6.836], [-0.002, 3.35, 6.836], [2.901, 8.377, 6.836], [2.902, 10.059, 8.025], [2.902, 0.004, 8.025], [-0.001, 5.032, 8.025], [-1.456, 12.564, 8.024], [4.348, 2.51, 8.024], [1.446, 7.537, 8.024], [1.455, 12.564, 8.024], [1.455, 2.509, 8.024], [-1.448, 7.536, 8.024], [-0.001, 10.053, 7.974], [2.901, 15.08, 7.974], [2.901, 5.026, 7.974], [2.902, 11.73, 9.207], [2.902, 1.676, 9.207], [0.0, 6.703, 9.207], [2.893, 13.419, 10.404], [2.955, 3.351, 10.315], [-0.04, 8.39, 10.452], [1.5, 10.884, 10.497], [1.415, 0.849, 10.34], [4.323, 5.93, 10.367], [-1.437, 10.946, 10.407], [4.33, 0.85, 10.438], [1.387, 5.811, 10.414], [0.007, 13.417, 10.4], [0.033, 3.336, 10.364], [2.871, 8.381, 10.38], [-0.048, 10.12, 11.643], [2.874, 15.136, 11.594], [2.997, 4.965, 11.498], [-0.054, 11.779, 12.93], [0.239, 1.667, 12.874], [2.674, 6.458, 12.794], [1.587, 14.279, 12.944], [1.621, 4.082, 12.643], [-1.591, 9.366, 12.821], [-1.423, 14.36, 12.672], [4.521, 4.197, 12.723], [1.142, 9.168, 13.013], [2.833, 11.762, 12.921], [3.117, 1.747, 12.871], [-0.156, 6.675, 12.782], [-0.192, 13.632, 13.949], [0.29, 3.531, 13.938], [2.779, 8.257, 13.192], [3.662, 5.428, 15.152], [6.597, 5.394, 15.105], [5.742, 7.923, 15.219], [4.802, 10.46, 15.193], [3.853, 12.993, 15.131], [2.72, 15.43, 15.213], [1.752, 17.951, 15.21], [2.861, 7.946, 15.195], [1.94, 10.474, 15.243], [6.85, 12.869, 15.314], [5.66, 15.423, 15.172], [4.728, 17.895, 15.193], [2.782, 4.126, 17.378], [5.694, 4.131, 17.385], [4.745, 6.646, 17.383], [3.819, 9.167, 17.414], [2.877, 11.67, 17.423], [1.872, 14.191, 17.422], [0.866, 16.684, 17.425], [7.642, 6.63, 17.385], [6.718, 9.157, 17.391], [5.747, 11.669, 17.41], [4.768, 14.182, 17.391], [3.771, 16.699, 17.377], [3.796, 5.384, 19.605], [6.699, 5.384, 19.605], [5.731, 7.898, 19.605], [4.764, 10.412, 19.605], [3.796, 12.925, 19.605], [2.829, 15.439, 19.605], [1.861, 17.952, 19.605], [2.829, 7.898, 19.605], [1.861, 10.412, 19.605], [6.699, 12.925, 19.605], [5.731, 15.439, 19.605], [4.764, 17.952, 19.605], [2.829, 4.128, 21.84], [5.731, 4.128, 21.84], [4.764, 6.641, 21.84], [3.796, 9.155, 21.84], [2.829, 11.668, 21.84], [1.861, 14.182, 21.84], [0.894, 16.696, 21.84], [7.666, 6.641, 21.84], [6.699, 9.155, 21.84], [5.731, 11.668, 21.84], [4.764, 14.182, 21.84], [3.796, 16.696, 21.84]]}, "notes_on_the_results": {"warnings": ["The ceramic's top, from which the height is taken, is at its highest N, and 0.29 Å above the bare face's. Of the atoms in its outer 1 Å, 2 of 3 N have risen by 0.28 to 0.29 Å, 2 of 9 Ti have risen by 0.10 to 0.17 Å, 2 of 3 Al have risen by 0.15 to 0.20 Å, 1 of 3 N has sunk by 0.47 Å and 3 of 9 Ti have sunk by 0.12 to 0.20 Å. The rest have kept their heights within 0.1 Å."]}, "run_times": ["search of a film's placings with PET-MAD (108 atoms): 84 s on 16 vCPUs (AMD EPYC).", "r²SCAN+rVV10 relaxation of a slab, 5 runs (48 to 108 atoms): 25 to 489 s each on 16 vCPUs (AMD EPYC, Intel Xeon)."]}